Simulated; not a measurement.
{"formula": "Cr2SeSBr2", "space_group": "Pmm2", "property": "band gap", "method": {"name": "HSE06, without phonons or spin–orbit coupling", "program": "dft", "known_error": "In our tests on 44 magnetic insulators of 3d metals, HSE06 missed the measured gap, mostly an edge of absorption, by 0.7 eV on average, and was usually too wide."}, "notes": ["Coordinates of k are in the reciprocal axes of the conventional cell.", "The remaining notes are on the crystal's structure and ground state.", "r²SCAN+rVV10 can choose the wrong magnetic order, or give one to a crystal that really has none."], "caution": "The crystal's structure or ground state is in some doubt; see the notes after the results.", "structure": {"cell": {"a": 3.568, "b": 4.902, "c": 7.861}, "sites": [["Cr", "1a", 0, 0, 0], ["Cr", "1d", 0.5, 0.5, 0.2628], ["Se", "1b", 0, 0.5, 0.0426], ["S", "1c", 0.5, 0, 0.2061], ["Br", "1b", 0, 0.5, 0.4866], ["Br", "1c", 0.5, 0, 0.7748]], "relaxed_in": "r²SCAN+rVV10", "starting_structure": "a calculated one, made by putting other elements into a structure from the Materials Project or the Crystallography Open Database and relaxing it with the learned potential PET-OMat"}, "values": {"band_gap_eV": 1.36, "gap_type": "direct", "valence_top_at": "Γ", "conduction_bottom_at": "Γ", "least_direct_gap_eV": 1.36}, "ground_state": {"method": "r²SCAN+rVV10", "program": "dft", "energy_above_hull_meV_per_atom": 18, "band_gap_eV": 0.74, "magnetic_order": "ferromagnetic", "kind_of_order_is_decided_in_this_method": false}, "notes_on_the_results": {"notes": ["Both edges belong to the majority spin.", "The conduction bands are as low at the zone-boundary point k = (0.5, 0, 0), to within 0.01 eV.", "The remaining notes are on the crystal's structure and ground state.", "The magnetic order is undecided, since the lowest states are too close to rank with confidence.", "The gap depends on the order: in r²SCAN+rVV10 and on the same k-points, another state, with opposed spins and no net moment, has a gap that is 0.15 eV wider."]}, "run_times": {"this_property": ["HSE06 single point with band energies (6 atoms, 64 k-points, bands at 1 k-point, spin-polarised): 14 s on 16 vCPUs (AMD EPYC)."]}}